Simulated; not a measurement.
{"formula": "Mn4CoPt15", "space_group": "P4/mmm", "property": "Bader charges", "method": {"name": "r²SCAN, with Bader's analysis of the density", "program": "our DFT code", "known_error": "In our tests on over 100 crystals, our DFT code's and VASP's mean charges of an element differed by 0.01 e in the median, and by about 0.3 e at most, in perchlorates, where our DFT code's match a calculation with all the electrons."}, "notes": ["Sites are numbered by element in the order of the structure's list, and are given only where an element's atoms differ by 0.05 e or more.", "A Bader charge is not an oxidation state: in a salt it's usually smaller, and in an alloy it also counts how the atoms share the space.", "Our own script averages the atoms' charges, and gives any maximum of the density on a bond between two like atoms of a non-metal or metalloid to those atoms.", "Electrons between the atoms, as in an electride, count as an atom's unless the density has a maximum there.", "The values leave out spin–orbit coupling.", "The remaining notes are on the crystal's structure and ground state.", "r²SCAN puts the magnetic metals Cr, Fe and Co too low in energy beside many of their compounds, so one that has been made can seem unstable, most of all where that element is among its competing phases.", "r²SCAN can give a metal moments that are too large, or that the real one lacks, and can choose the wrong order."], "values": {"mean_charges_e": {"Mn": 1.12, "Co": 0.8, "Pt": -0.35}, "charges_of_unlike_sites_e": {"Pt1": -0.24, "Pt2": -0.37, "Pt3": -0.38, "Pt4": -0.38, "Pt5": -0.32, "Pt6": -0.37}, "mean_basin_volumes_Å3": {"Mn": 9.5, "Co": 9.8, "Pt": 16.6}}, "structure": {"cell": {"a": 3.897, "c": 19.562}, "sites": [["Mn", "2g", 0, 0, 0.1997], ["Mn", "2g", 0, 0, 0.3997], ["Co", "1a", 0, 0, 0], ["Pt", "1c", 0.5, 0.5, 0], ["Pt", "2e", 0, 0.5, 0.5], ["Pt", "2h", 0.5, 0.5, 0.1988], ["Pt", "2h", 0.5, 0.5, 0.3996], ["Pt", "4i", 0, 0.5, 0.0981], ["Pt", "4i", 0, 0.5, 0.2994]], "relaxed_in": "r²SCAN", "starting_structure": "a guess, made by putting other elements into another crystal's structure, and relaxing or resizing it with learned potentials"}, "ground_state": {"method": "r²SCAN", "program": "our DFT code", "energy_above_hull_meV_per_atom": 2, "magnetic_order": "ferromagnetic"}, "run_times": {"this_property": ["Our DFT code, r²SCAN single point with Bader charges (20 atoms, 864 k-points, spin-polarised): 83 s on 16 vCPUs (AMD EPYC)."]}}